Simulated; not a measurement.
{"series": "Ti(N(CH3)2)2Cl2* + H* → Ti(N(CH3)2)Cl2* + HN(CH3)2* on Al₃Ti(110)", "what_changes": "the layer that covers the face", "about": "These values are gathered from the members' own records, and the series may have further members that aren't given here. A pair of members is compared in the methods that have both. The methods disagree on it if two put it in opposite orders, each by more than any stated margin, and it's otherwise too close to tell if one is within that margin. Signs are counted likewise. A percentage is null where the mean size is within the margin. Agreement between methods doesn't show that they're right.", "quantities": [{"quantity": "the top above the reactants, in eV", "methods_and_checks": ["Plane-wave PAW DFT. rev-vdW-DF2 made the structures and vibrations, from starts that learned potentials proposed, and r²SCAN+rVV10, optB88-vdW and RPBE are single points on those structures. optB88-vdW is close kin to rev-vdW-DF2, so their agreement shows little. RPBE has no dispersion, so it binds large fragments too weakly, to the slab and to each other. A star marks what is adsorbed. Energies are electronic, with no zero-point energy unless they say so. PET-MAD ran with D3 dispersion. A covered cell keeps its whole layer, and no barrier to getting through that is counted. Against 15 barriers of small molecules on Ru, Rh, Ir and NiAl, derived from measurements (three are those of functionals that match molecular beams, one of them RPBE), the mean absolute error was 0.41 eV (46% of the mean size) in rev-vdW-DF2, 0.50 (55%) in r²SCAN+rVV10, 0.35 (39%) in optB88-vdW and 0.16 (18%) in RPBE. On average rev-vdW-DF2 put the 7 from the gas 0.56 eV (77%) too low, the 5 splittings on the surface 0.29 eV (31%) too low and the 3 recombinations 0.28 eV (22%) too high. In rev-vdW-DF2, 29 differences between them of over 0.2 eV (0.87 on average) were 58% off, and 86% had the right sign. So rev-vdW-DF2 missed our pass mark (0.2 eV and 25%, with differences under 50% off and 85% right in sign). RPBE met it. Trends between faces are barely tested. No measured case had a halogen, a precursor or a large ligand, or was on Mo or a silicide. That check is of clean faces. Among spectators only two values were checked, water's binding among O on Ru and CO's barrier to burning among O on Rh (with 0.44 of a layer, against the measured 0.5), and the mean absolute error was 0.18 eV (20% of the mean size) in rev-vdW-DF2, 0.33 (37%) in r²SCAN+rVV10, 0.18 (21%) in optB88-vdW and 0.27 (30%) in RPBE. These are too few for a pass."], "members": [{"member": "none", "rev-vdW-DF2": 1.28, "r²SCAN+rVV10": 1.36, "optB88-vdW": 1.33, "RPBE": 1.07}, {"member": "H*, 24 in the cell, or 17.1 a nm²", "note": "Its own record lists doubts. ", "rev-vdW-DF2": 1.37, "r²SCAN+rVV10": 1.49, "optB88-vdW": 1.43, "RPBE": 1.78}], "agreement": {"margin": 0.05, "all methods but RPBE": {"on_each_member's_sign": {"agree": 2, "disagree": 0}, "on_each_pair's_order": {"agree": 1, "disagree": 0}}, "all methods": {"on_each_member's_sign": {"agree": 2, "disagree": 0}, "on_each_pair's_order": {"agree": 1, "disagree": 0}}, "r²SCAN+rVV10 against rev-vdW-DF2": {"on_each_member's_sign": {"agree": 2, "disagree": 0}, "on_each_pair's_order": {"agree": 1, "disagree": 0}, "mean_difference": 0.1, "mean_absolute_difference_as_percent_of_the_mean_size": 7.5, "mean_absolute_difference_in_changes_between_members_as_percent_of_their_mean_size": 44.4}, "optB88-vdW against rev-vdW-DF2": {"on_each_member's_sign": {"agree": 2, "disagree": 0}, "on_each_pair's_order": {"agree": 1, "disagree": 0}, "mean_difference": 0.055, "mean_absolute_difference_as_percent_of_the_mean_size": 4.2, "mean_absolute_difference_in_changes_between_members_as_percent_of_their_mean_size": 11.1}, "RPBE against rev-vdW-DF2": {"on_each_member's_sign": {"agree": 2, "disagree": 0}, "on_each_pair's_order": {"agree": 1, "disagree": 0}, "mean_difference": 0.1, "mean_absolute_difference_as_percent_of_the_mean_size": 23.4, "mean_absolute_difference_in_changes_between_members_as_percent_of_their_mean_size": 688.9}}}]}